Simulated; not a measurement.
{"title": "The residual resistivity of CoSi2 (fluorite) with C between the sites (begun at the place that a learned potential chose), 12.1 for each 100 of all its sites", "composition, at.%": {"Co": 29.7, "Si": 59.5, "C": 10.8}, "the perfect crystal": "CoSi2 (fluorite), Fm-3m (225)", "series": ["The residual resistivity of CoSi2 (fluorite) with C between the sites (begun at the place that a learned potential chose)", "The residual resistivity of CoSi2 (fluorite) with defects, about 12 for each 100 of all the crystal's sites", "The residual resistivity of conductors with C between the sites, about 12 for each 100 of all the crystal's sites"], "method": "The Kubo–Greenwood formula, summed by our own script on the levels and velocities of plane-wave PAW DFT in VASP 6.6.1, in r²SCAN, PBEsol and LDA, all on structures that PBEsol relaxed at 520 eV on 2×2×2 k-points. Each method has one self-consistent run on each cell, on 8 other inequivalent k-points, at 400 eV, with a Gaussian smearing of 0.1 eV and the PBE PAW datasets C, Si and Co. These cells have no spin, since PBEsol, begun with parallel moments, had kept none over 0.15 μB by the end of its relaxation, though its iterations can lose weak ones. A periodic cell conducts perfectly by itself, so each one's conductivity, as a mean over directions, was summed with an added scattering rate η of 0.1 to 0.5 eV (a Lorentzian's half width), and fitted to 1/(ρ + aη) + cη. The result is the cells' mean ρ, and the extrapolation is our own. The atoms are at rest, so it leaves out phonons, as well as grain boundaries, surfaces, spin–orbit coupling and localisation beyond the cell.", "structures found by": "Three supercells of different shapes each had 69 Co and 138 Si sites. In each, 25 C atoms were put at random, but at least 2.45 Å apart, on images of one place. That place is the lowest that the learned potential PET-MAD found for a lone one, by relaxing it from 5 holes and points between neighbours. Each guest's neighbours began displaced as the lone one's are, some by over 0.6 Å. Each cell was shaken and relaxed on PET-MAD, and PBEsol then relaxed its atoms and its cell. The disorder is frozen in, and wasn't annealed. We didn't calculate whether the crystal would hold so much, or would hold it in this form, so a real film may instead have other defects, clusters or a second phase.", "our tests": "We compared about 680 of our results with about 3 defects for each 100 sites, in PBEsol, with the dilute limit by another method and program, which they needn't match exactly. In hosts with ample carriers, about 530 defects with no spin gave a median of 0.99 times that limit, with four fifths between 0.78 and 1.22 times, and all between 0.3 and 2.5. Another 70 weak scatterers, whose limit is under 5 µΩ·cm, gave 0.8 to 2.3 times, and 34 that were run with spin 0.2 to 1.9. In semimetals and other hosts with few carriers, 46 gave 0.1 to 3.3 times. That leaves out the cases that we call unresolved and ten whose guests lay in another place, and no larger amount was compared. The functionals share these errors, so their spread is no bound on them.", "lab check": "This method narrowly passed its lab check on crystals. r²SCAN (or PBEsol, for three with moments) was off by a factor of 1.32 on average, where our limit for passing is 1.35, against the measured residual resistivities of 21 crystals with 2 to 26% of vacancies or solutes. It gave 0.6 to 1.3 times the measured value, but 3.5 times for one nitride whose perfect crystal is unstable. It put in the right order all ten pairs that differ only in amount, and whose measured values differ by over 20%. None had interstitials or exchanged atoms, and none was of NiAl, TiN, Ru, Mo, Rh or Ir.", "doubts": ["Some of these results are doubtful; see the notes after them."], "results": {"r²SCAN": {"the residual resistivity, in µΩ·cm": 329, "the same from each cell alone, µΩ·cm": [358, 306, 322], "the same from η of 0.2 to 0.6 eV, µΩ·cm": 330, "the same for the perfect crystal, which should give zero, µΩ·cm": 0.3, "states at the Fermi level, per eV and atom": 0.27, "the perfect crystal's states there": 0.31}, "PBEsol": {"the residual resistivity, in µΩ·cm": 302, "the same from each cell alone, µΩ·cm": [325, 275, 304], "the same from η of 0.2 to 0.6 eV, µΩ·cm": 303, "the same for the perfect crystal, which should give zero, µΩ·cm": 0.4, "states at the Fermi level, per eV and atom": 0.29, "the perfect crystal's states there": 0.34}, "LDA": {"the residual resistivity, in µΩ·cm": 298, "the same from each cell alone, µΩ·cm": [321, 272, 301], "the same from η of 0.2 to 0.6 eV, µΩ·cm": 299, "the same for the perfect crystal, which should give zero, µΩ·cm": 0.4, "states at the Fermi level, per eV and atom": 0.29, "the perfect crystal's states there": 0.34}}, "the methods' range, as % of their mean": 10, "the resistivity over the number of defects for each 100 of all the sites, µΩ·cm": {"r²SCAN": 27, "PBEsol": 25, "LDA": 25}, "each element's rough share of the states at the Fermi level within the atoms' spheres, in r²SCAN, %": {"Co": 76, "Si": 19, "C": 5}, "cells with as many guests that began elsewhere (each has its own random arrangements)": {"begun near sites of Co, with those atoms pushed between the sites instead": {"r²SCAN": {"their mean energy over these cells', eV for each guest": 0.2, "the residual resistivity, in µΩ·cm": 353}, "PBEsol": {"their mean energy over these cells', eV for each guest": 0.08, "the residual resistivity, in µΩ·cm": 324}, "LDA": {"their mean energy over these cells', eV for each guest": 0.11, "the residual resistivity, in µΩ·cm": 321}}, "begun at the place that a DFT search chose": {"PBEsol": {"their mean energy over these cells', eV for each guest": -0.2, "the residual resistivity, in µΩ·cm": 142}, "r²SCAN": {"their mean energy over these cells', eV for each guest": -0.21, "the residual resistivity, in µΩ·cm": 150}, "LDA": {"their mean energy over these cells', eV for each guest": -0.21, "the residual resistivity, in µΩ·cm": 140}}}, "the relaxed cells, in PBEsol": {"density, g/cm³": 4.86, "the perfect crystal's density, g/cm³": 5.09, "swelling over the perfect crystal with as many sites, % by volume (unsure by 0.5 points or more)": 8.6, "a guest's mean number of host atoms within 1.25 times its distance from the second nearest": {"Si": 3.6, "Co": 1.1}, "the largest principal strain of any cell against the perfect crystal, at equal volumes, % (unsure by up to 2 points)": 4.2, "rms move of the atoms from their sites, Å": 0.57, "shortest and typical distance from an atom of the first element to the nearest of the second, Å": {"C–C": [2.76, 2.99], "C–Co": [1.8, 1.97], "C–Si": [1.79, 1.87], "Co–Co": [2.47, 2.88], "Co–Si": [2.1, 2.23], "Si–Si": [2.35, 2.49]}}, "the first cell": {"vectors, Å": [[5.418, -8.02, 7.918], [-11.312, -8.599, -2.908], [8.001, -8.261, -10.717]], "atoms, Å": [["C", 8.53, -10.59, -8.4], ["C", -2.85, -16.73, -7.2], ["C", 5.11, -7.78, -7.99], ["C", 2.72, -8.88, 4.04], ["C", 1.6, -14.12, -0.93], ["C", -1.1, -5.71, -0.15], ["C", -6.74, -13.44, 2.6], ["C", -2.65, -8.45, -4.48], ["C", -0.09, -12.87, 3.32], ["C", 3.01, -7.8, -0.1], ["C", 4.72, -5.84, -5.81], ["C", 1.46, -19.4, -6.32], ["C", 5.86, -12.6, -8.32], ["C", -3.52, -14.06, -6.99], ["C", -0.7, -15.78, -0.71], ["C", -5.71, -6.52, -0.31], ["C", 5.31, -17.99, -2.74], ["C", 4.95, -14.28, -3.51], ["C", 4.47, -11.9, -5.76], ["C", 2.88, -16.71, -3.26], ["C", 5.57, -13.11, 2.57], ["C", -3.79, -17.3, 2.11], ["C", -0.29, -21.62, -5.26], ["C", 0.52, -8.86, -7.89], ["C", 1.49, -11.5, -2.64], ["Si", 1.01, -15.39, -9.6], ["Si", 3.39, -12.83, -7.0], ["Si", 4.34, -12.05, -9.25], ["Si", 6.85, -9.27, -6.97], ["Si", 7.08, -9.77, -9.49], ["Si", -1.5, -15.24, -9.63], ["Si", 0.7, -17.98, -7.23], ["Si", 3.59, -15.33, -4.29], ["Si", 3.45, -15.35, -6.85], ["Si", 6.58, -11.93, -3.91], ["Si", 6.21, -12.28, -6.58], ["Si", -1.71, -18.13, -6.74], ["Si", -1.81, -17.87, -9.76], ["Si", 0.92, -15.38, -6.87], ["Si", 4.03, -17.85, -4.3], ["Si", 5.92, -14.69, -1.76], ["Si", 6.45, -14.92, -4.41], ["Si", 9.53, -12.21, -1.38], ["Si", 9.04, -11.96, -4.32], ["Si", 0.92, -18.63, -4.71], ["Si", 6.63, -17.56, -1.51], ["Si", 3.66, -7.14, -6.84], ["Si", 9.46, -15.02, -1.51], ["Si", 1.27, -20.54, -1.5], ["Si", 0.85, -21.01, -3.94], ["Si", 3.79, -17.19, -1.7], ["Si", -1.69, -12.66, -9.51], ["Si", 1.39, -9.99, -6.68], ["Si", -1.84, -15.08, -6.95], ["Si", 0.85, -12.48, -4.15], ["Si", 0.98, -12.51, -6.85], ["Si", 4.29, -9.24, -4.09], ["Si", 3.78, -10.14, -6.47], ["Si", -4.42, -15.61, -7.04], ["Si", 6.17, -6.65, -6.68], ["Si", -1.49, -12.42, -6.84], ["Si", 0.62, -15.1, -4.38], ["Si", 3.22, -11.4, -1.94], ["Si", 3.79, -12.82, -4.31], ["Si", 6.8, -9.48, -1.34], ["Si", 6.99, -9.42, -3.86], ["Si", -1.83, -15.58, -4.22], ["Si", 0.9, -18.08, -1.34], ["Si", 3.43, -15.7, 1.87], ["Si", 3.48, -13.89, -1.05], ["Si", 6.73, -12.3, 1.14], ["Si", 6.79, -12.15, -1.41], ["Si", -1.82, -18.16, -1.53], ["Si", -1.76, -18.14, -4.17], ["Si", 0.57, -15.31, -1.99], ["Si", 6.62, -15.26, 0.9], ["Si", -7.41, -12.62, -6.72], ["Si", 9.29, -12.42, 1.12], ["Si", -3.98, -9.94, -6.83], ["Si", -4.17, -12.38, -6.97], ["Si", -1.58, -9.82, -3.88], ["Si", -1.15, -9.74, -7.19], ["Si", 1.8, -7.26, -3.5], ["Si", -1.71, -12.18, -4.28], ["Si", 0.74, -10.12, -1.37], ["Si", 0.68, -9.26, -4.47], ["Si", 4.24, -6.66, -1.32], ["Si", 4.15, -6.71, -4.17], ["Si", -4.44, -12.59, -4.18], ["Si", -2.14, -15.14, -1.72], ["Si", 0.68, -12.47, 1.55], ["Si", 0.48, -12.68, -1.51], ["Si", 4.2, -9.85, 1.32], ["Si", 4.26, -9.2, -1.57], ["Si", -4.6, -15.5, -1.57], ["Si", -4.37, -15.27, -4.19], ["Si", -2.02, -12.64, -1.38], ["Si", 0.6, -15.15, 0.51], ["Si", 3.99, -12.54, 3.79], ["Si", 4.23, -12.56, 1.23], ["Si", 6.53, -9.87, 3.81], ["Si", 6.74, -9.69, 1.16], ["Si", -1.86, -15.48, 0.85], ["Si", 1.29, -4.38, -3.98], ["Si", -6.83, -10.18, -4.17], ["Si", -2.31, -18.13, 1.26], ["Si", 0.84, -14.55, 3.98], ["Si", -4.37, -9.92, -4.13], ["Si", -1.66, -7.08, -1.35], ["Si", -1.65, -7.07, -3.69], ["Si", 1.47, -4.22, -1.22], ["Si", -4.55, -12.57, -1.53], ["Si", -1.61, -9.58, 1.18], ["Si", -1.74, -9.88, -1.41], ["Si", 1.72, -7.31, 1.34], ["Si", 1.49, -6.91, -1.13], ["Si", -7.16, -12.61, -1.54], ["Si", -7.14, -12.67, -4.21], ["Si", -4.48, -9.79, -1.53], ["Si", -1.92, -12.82, 1.21], ["Si", 1.08, -9.57, 3.66], ["Si", 0.92, -9.97, 1.18], ["Si", 3.67, -7.32, 3.56], ["Si", 4.19, -6.8, 1.22], ["Si", -4.33, -12.26, 1.04], ["Si", -1.92, -14.96, 3.87], ["Si", -4.08, -3.9, -1.25], ["Si", 1.35, -11.98, 4.1], ["Si", 4.1, -9.29, 6.51], ["Si", 4.04, -10.07, 3.71], ["Si", -4.31, -14.99, 3.98], ["Si", -4.58, -15.88, 1.06], ["Si", -1.55, -12.03, 4.08], ["Si", 1.12, -1.68, -1.44], ["Si", -7.06, -7.1, -1.57], ["Si", -7.08, -9.81, -1.59], ["Si", 3.56, -15.49, -9.65], ["Si", -4.34, -7.19, -1.56], ["Si", -1.03, -4.11, 0.96], ["Si", -1.65, -4.26, -1.41], ["Si", -9.62, -9.71, -1.69], ["Si", -4.42, -9.78, 1.14], ["Si", 6.5, -15.01, -7.0], ["Si", -1.8, -7.01, 1.15], ["Si", 9.57, -12.56, -6.75], ["Si", 1.54, -3.74, 1.4], ["Si", 0.85, -18.08, -9.65], ["Si", -4.1, -12.5, 3.6], ["Si", 6.56, -17.4, -4.19], ["Si", -1.54, -9.51, 3.75], ["Si", 9.09, -14.77, -4.17], ["Si", 1.07, -6.72, 3.94], ["Si", 0.31, -20.75, -6.86], ["Si", -7.28, -12.53, 1.03], ["Si", 3.84, -17.9, -6.95], ["Si", 6.78, -20.44, -4.14], ["Si", 3.59, -9.59, -9.73], ["Si", 9.26, -17.47, -4.19], ["Si", 6.76, -7.17, -9.11], ["Si", 4.6, -6.71, 5.95], ["Si", 3.29, -21.1, -4.02], ["Si", -1.84, -15.43, -12.17], ["Si", 0.82, -12.3, -9.51], ["Co", -0.37, -16.67, -10.99], ["Co", 2.7, -13.12, -10.29], ["Co", 5.43, -10.81, -10.76], ["Co", -0.79, -19.39, -8.44], ["Co", 2.24, -16.72, -8.24], ["Co", 4.71, -14.17, -8.28], ["Co", 8.13, -11.01, -6.4], ["Co", 3.12, -19.51, -5.47], ["Co", 5.17, -16.4, -5.73], ["Co", 7.77, -13.44, -5.5], ["Co", 4.86, -19.78, -3.33], ["Co", 7.75, -15.95, -2.71], ["Co", 11.08, -14.74, -3.08], ["Co", -3.38, -14.36, -10.62], ["Co", -3.32, -16.3, -9.0], ["Co", -0.26, -13.94, -8.24], ["Co", 2.47, -11.18, -8.35], ["Co", 5.12, -9.79, -8.22], ["Co", -0.34, -16.8, -5.5], ["Co", 2.14, -13.93, -5.42], ["Co", 5.76, -10.39, -5.43], ["Co", -0.3, -19.39, -2.88], ["Co", 1.01, -17.02, -3.27], ["Co", 4.87, -12.7, -2.38], ["Co", 8.19, -10.86, -2.58], ["Co", 4.52, -15.56, -0.05], ["Co", 7.95, -13.73, -0.31], ["Co", -0.63, -19.91, -0.39], ["Co", -2.63, -11.0, -8.27], ["Co", -2.77, -13.82, -5.22], ["Co", -0.26, -10.99, -5.5], ["Co", 2.61, -8.43, -5.33], ["Co", -3.19, -16.83, -2.85], ["Co", -0.85, -13.82, -3.08], ["Co", 2.29, -9.52, -2.91], ["Co", 5.56, -7.91, -2.7], ["Co", -0.54, -17.38, 0.3], ["Co", 2.45, -13.88, 0.94], ["Co", 5.2, -11.02, -0.29], ["Co", 0.19, -7.03, -5.0], ["Co", 8.07, -11.01, 2.53], ["Co", -5.77, -11.28, -5.76], ["Co", -4.28, -8.18, -5.49], ["Co", -5.8, -13.96, -2.86], ["Co", -3.13, -11.2, -2.78], ["Co", -0.05, -8.29, -2.51], ["Co", 2.82, -5.5, -2.64], ["Co", -3.46, -14.12, -0.03], ["Co", -0.63, -11.34, 0.03], ["Co", 2.7, -9.79, -0.21], ["Co", -8.54, -8.88, -3.96], ["Co", -0.58, -14.37, 2.22], ["Co", 2.62, -11.35, 2.22], ["Co", 5.39, -8.39, 2.49], ["Co", -0.14, -3.13, -2.64], ["Co", -8.45, -11.22, -2.94], ["Co", -5.84, -8.42, -3.07], ["Co", -3.0, -5.57, -2.66], ["Co", -5.84, -11.16, -0.22], ["Co", -3.04, -8.48, -0.22], ["Co", 0.67, -5.56, 0.52], ["Co", -5.03, -14.0, 2.16], ["Co", -2.84, -11.05, 2.39], ["Co", -0.12, -8.16, 2.36], ["Co", 2.64, -5.52, 2.48], ["Co", 5.1, -21.67, -5.31], ["Co", -0.09, -10.58, 5.34], ["Co", 2.66, -7.74, 5.55], ["Co", -5.74, -16.5, 4.99]]}, "notes_on_the_results": {"doubts": ["Above about 300 µΩ·cm, localisation and the functionals' too small gaps matter, so the true value may be far higher.", "In the relaxation up to 21% of a cell's atoms on sites moved by over 0.6 Å, so the lattice has partly rebuilt itself, and the name says only how it began.", "A cell changed its shape by 4%, which a film's surroundings might not allow.", "A relaxation stopped early, with forces of up to 0.39 eV/Å and pressures of up to 0.4 GPa."]}, "run_times": ["relaxations with the learned potential PET-MAD, and not DFT, 5 runs (55 to 232 atoms): 48 to 470 s each on 4 vCPUs (AMD EPYC).", "PBEsol test for moments, in VASP, 4 runs (207 to 232 atoms): 1,437 to 2,497 s each on 32 vCPUs (AMD EPYC, Intel Xeon).", "PBEsol relaxation, in VASP, 12 runs (207 to 232 atoms): 887 to 9,933 s each on 32 vCPUs (AMD EPYC, Intel Xeon).", "r²SCAN single point with optical matrix elements, in VASP, 6 runs (207 to 232 atoms): 1,421 to 7,283 s each on 32 vCPUs (AMD EPYC, Intel Xeon).", "PBEsol single point with optical matrix elements, in VASP, 6 runs (207 to 232 atoms): 939 to 2,935 s each on 32 vCPUs (AMD EPYC, Intel Xeon).", "LDA single point with optical matrix elements, in VASP, 6 runs (207 to 232 atoms): 1,078 to 4,193 s each on 32 vCPUs (AMD EPYC, Intel Xeon)."]}